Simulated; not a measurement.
{"formula": "BaCoPuO5", "space_group": "C2/c", "property": "orbital make-up of the electronic states", "method": {"name": "r²SCAN+U (U = 2.3 eV on Co and 1 eV on Pu), with Löwdin's projections of the states", "program": "dft", "known_error": "We haven't tested it with a U on an f shell, and without a U another choice of orbitals often changes a share by 10 to 60% of itself, and typically moves a centre by 0.1 eV, or by 0.3 for an early metal's d and 0.7 for a metal's p."}, "notes": ["The DFT code projects the states on free atoms' orbitals, made orthogonal by Löwdin's method, and our own script averages over energy, so counts and shares are approximate.", "A shell's centre is the mean energy of the middle 80% of its filled states, over all its element's atoms, and its marks are the means around their 10% and 90% points. Its count includes its share of the bonds, so a formally empty shell has one too.", "What a shell has below the lowest energy that is counted, as in the 2s bands of N, O and F, is left out, so its count can be short.", "Energies are from the valence-band top, and states are counted down to −12 eV, or −17 for Ba 5p. A shell may have gaps between its marks, so its centre is a mean and needn't be a level. Weight in a distant band can pull a mark far out, and the centre too.", "The U lowers the filled states of the shell that it acts on and raises the empty ones, so these figures depend on its size.", "In reality the 5f states of Pu are much changed by spin–orbit coupling and by correlation, which are left out, so their figures are only a rough guide.", "The shares of the highest filled and the lowest empty state are means over any states that are degenerate with them. Those within 0.3 eV can differ, since a flatter band nearby can outweigh that state.", "The rest of the states lies in shells that aren't named, such as most elements' outer s, or in no orbital, as between the atoms. Most metals' empty p shells aren't projected on, so their neighbours' counts and shares take in part of that weight.", "The empty d shell of Ba is projected on for the shares, and not for the counts.", "The d shells of Ba and Pu are wide enough to take in part of the neighbours' states, so their weight in the filled states can be too high.", "These states are calculated without spin–orbit coupling, which would split Ba 5p.", "The remaining notes are on the crystal's structure and ground state.", "In our tests on oxides, the gap in r²SCAN with a U missed measured ones by 0.5 eV on average, and was about as often too wide as too narrow.", "r²SCAN+U can choose the wrong magnetic order, or give one to a crystal that really has none."], "caution": "The crystal's structure or ground state is in some doubt; see the notes after the results.", "structure": {"cell": {"a": 7.202, "b": 9.791, "c": 7.993, "beta": 113.54}, "sites": [["Ba", "4e", 0, 0.3311, 0.25], ["Co", "4e", 0, 0.6896, 0.25], ["Pu", "4a", 0, 0, 0], ["O", "4e", 0, 0.0657, 0.25], ["O", "8f", 0.0918, 0.1959, 0.5974], ["O", "8f", 0.2051, 0.4408, 0.9058]], "relaxed_in": "r²SCAN+U (U = 2.3 eV on Co and 1 eV on Pu)", "starting_structure": "a calculated one from the Alexandria database"}, "values": {"filled_shells": {"Ba 5p": {"electrons_per_atom": 5.9, "centre_eV": -10.96, "lower_mark_eV": -11.1, "upper_mark_eV": -9.6}, "Co 3d": {"electrons_per_atom": 7.1, "centre_eV": -2.89, "lower_mark_eV": -5.2, "upper_mark_eV": -0.4}, "Pu 6d": {"electrons_per_atom": 1.6, "centre_eV": -3.75, "lower_mark_eV": -5.7, "upper_mark_eV": -2.1}, "Pu 5f": {"electrons_per_atom": 4.7, "centre_eV": -2.07, "lower_mark_eV": -3.7, "upper_mark_eV": -0.5}, "O 2p": {"electrons_per_atom": 4.8, "centre_eV": -2.75, "lower_mark_eV": -4.6, "upper_mark_eV": -1.0}}, "shares_within_0.3_eV_of_the_valence_band_top_percent": {"O 2p": 41, "Pu 5f": 30, "Co 3d": 25, "Ba 5d": 1, "Pu 6d": 1, "the rest": 3}, "shares_within_0.3_eV_of_the_conduction_band_bottom_percent": {"Pu 5f": 77, "O 2p": 18, "Ba 5d": 1, "Co 3d": 1, "the rest": 4}, "shares_of_the_highest_filled_state_percent": {"Co 3d": 47, "O 2p": 44, "Pu 5f": 4, "Ba 5d": 1, "the rest": 4}, "shares_of_the_lowest_empty_state_percent": {"Pu 5f": 74, "O 2p": 15, "Ba 5d": 1, "the rest": 10}, "other_spins_edge_below_the_valence_band_top_eV": 0.1, "other_spins_edge_above_the_conduction_band_bottom_eV": 0.86, "top_and_bottom_have_opposite_spins": true}, "ground_state": {"method": "r²SCAN+U", "program": "dft", "energy_above_hull_meV_per_atom": 119, "magnetic_order": "ferromagnetic"}, "notes_on_the_results": {"notes": ["The highest energy at which Ba 5p holds most of the states is −10.79 eV, and the next band begins 5.35 eV above that.", "The remaining notes are on the crystal's structure and ground state.", "The ground state's moments on plutonium are the spins alone, without the orbital moments that spin–orbit coupling brings. The real moments on plutonium, and their order, may be quite different, or they may vanish.", "The electrons with a U may settle in several states, and this is the lowest that a search found in this cell."]}, "run_times": {"this_property": ["r²SCAN+U single point with density of states, 2 runs (16 atoms, 144 k-points, 800-point k-mesh for the density of states, spin-polarised): 2.5 to 4.6 min each on 16 vCPUs (Intel Xeon).", "Of these, the runs added for the analysis of the shells (methods run: r²SCAN+U) used 74 vCPU-minutes.", "Of these, the runs added for the analysis of the band edges (methods run: r²SCAN+U) used 40 vCPU-minutes.", "A calculation may also rest on runs that weren't added for it."]}}